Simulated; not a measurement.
{"formula": "La3Cu2Zn2Si4", "space_group": "Immm", "property": "plasma frequency and Fermi velocity", "method": {"name": "r²SCAN", "program": "The DFT code and BoltzTraP2 26.3.1", "known_error": "In our tests on 28 metals, its plasma frequencies missed the measured ones by 13% in the median and were mostly too high, most of all in the magnets Fe and FeSn, at 1.7 and 2.6 times the measured."}, "notes": ["BoltzTraP2 interpolated the bands from 1149 irreducible k-points. The sums over the Fermi surface are at 300 K, without spin–orbit coupling. The plasma frequency is Drude's, unscreened. All electrons are taken to have one mean free path λ, which isn't calculated. Correlations that make electrons heavier are left out."], "structure": {"cell": {"a": 4.2, "b": 4.277, "c": 24.493}, "sites": [["La", "2a", 0, 0, 0], ["La", "4j", 0.5, 0, 0.146], ["Cu", "4j", 0.5, 0, 0.4055], ["Zn", "4i", 0, 0, 0.2501], ["Si", "4i", 0, 0, 0.4505], ["Si", "4j", 0.5, 0, 0.3092]], "relaxed_in": "r²SCAN", "starting_structure": "a calculated one from the Open Quantum Materials Database"}, "values": {"plasma_frequency_eV": 2.78, "rms_fermi_velocity_1e5_m_per_s": 3.9, "resistivity_times_mean_free_path_1e-16_ohm_m2": 28.2, "lowest_plasma_frequency_eV": 2.27, "highest_plasma_frequency_eV": 3.18, "resistivity_times_mean_free_path_along_best_axis_1e-16_ohm_m2": 24.0, "resistivity_times_mean_free_path_along_worst_axis_1e-16_ohm_m2": 43.1}, "ground_state": {"method": "r²SCAN", "program": "dft", "energy_above_hull_meV_per_atom": 25, "magnetic_order": "none"}, "notes_on_the_results": {"notes": ["The plasma frequency is 3.18 eV along a, 2.82 along b and 2.27 along c, with a root mean square of 2.78. On their own k-mesh, these sums have 0.39 states per eV and atom at the Fermi level.", "The resistivity times λ is 24.0 × 10⁻¹⁶ Ω m² along b, 24.2 along a and 43.1 along c, with a harmonic mean of 28.2."]}, "run_times": {"this_property": ["r²SCAN single point with band energies, 7 runs (11 atoms, 200 k-points): from 11 s (bands at 75 k-points) to 39 s (bands at 1,149 k-points) on 16 vCPUs (AMD EPYC), summing to 2.4 min.", "BoltzTraP2, band interpolation and Boltzmann transport, 4 runs (11 atoms, 5 bands): from 3 s (75 irreducible k-points) to 10 s (1,149 irreducible k-points) on 4 vCPUs (AMD EPYC), summing to 19 s.", "Together these used 40 vCPU-minutes."]}}